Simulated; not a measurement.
{"formula": "Cs7Cd3Br13", "space_group": "I4/mcm", "property": "large polarons", "method": {"name": "r²SCAN+rVV10, by Fröhlich's model and Feynman's solution of it, from the band masses, the Born charges and the vibrations at Γ, with the response to a field in r²SCAN", "program": "dft", "known_error": "In our tests on six simple semiconductors and halides, the electrons' coupling lay within 20% of the value that follows from measurements in five (listed by Devreese, arXiv:cond-mat/0004497) and was half of it in CuCl (whose measured phonon we took from memory), and holes, edges of d or f bands and compounds of Pb, Bi or Po weren't tested."}, "notes": ["Spin–orbit coupling is left out. Where an edge is made of the levels of Br, other than s levels, it can change that carrier's mass severalfold, and the other values change with the mass.", "Masses are in electron masses, at the polar phonons' energy from each band edge, and α is the Fröhlich coupling. The model leaves out short-range forces, which can trap a carrier whatever its α.", "The remaining notes are on the crystal's structure and ground state.", "The gap of a halide in r²SCAN+rVV10 is typically 25 to 35% too narrow, by our tests."], "caution": "Some of these results are doubtful; see the notes after them.", "structure": {"cell": {"a": 17.774, "c": 11.175}, "sites": [["Cs", "4b", 0, 0.5, 0.25], ["Cs", "8h", 0.2129, 0.7129, 0], ["Cs", "16j", 0.202, 0, 0.25], ["Cd", "4c", 0, 0, 0], ["Cd", "8h", 0.3727, 0.8727, 0], ["Br", "4a", 0, 0, 0.25], ["Br", "16k", 0.0151, 0.6586, 0], ["Br", "16k", 0.1121, 0.8898, 0], ["Br", "16l", 0.1744, 0.6744, 0.2955]], "relaxed_in": "r²SCAN+rVV10", "starting_structure": "a calculated one from the Materials Project"}, "values": {"electron_frohlich_coupling": null, "electron_polaron_binding_meV": null, "electron_polaron_mass_m_e": null, "hole_frohlich_coupling": null, "hole_polaron_binding_meV": null, "hole_polaron_mass_m_e": null, "mean_longitudinal_polar_phonon_meV": null}, "ground_state": {"method": "r²SCAN+rVV10", "program": "dft", "energy_above_hull_meV_per_atom": 9, "magnetic_order": "none"}, "notes_on_the_results": {"notes": ["A polar vibration is so soft that the coupling depends on small errors in the forces. The lowest polar one lies at 27 cm⁻¹, and its kinetic energy is 70% Cs and 25% Br. Adding (2.5 meV)² to the square of each vibration's energy changes the coupling by more than our limit of 8%.", "ε∞ is 2.97 and ε₀ is 6.89, and 1/ε∞ − 1/ε₀, as a mean over directions, is 0.192. The longitudinal polar modes that screen most lie between 7 and 25 meV. One mean stands for them only roughly. Of all this, only ε∞ counts as a value.", "Electrons, at Γ: the conductivity mass is 0.44, and α uses ⟨√m⟩² = 0.44. Summed over the polar modes, α is 4.32, and with a mean phonon of 12 meV the length √(ħ/2mω) is 26.4 Å. The polaron is bound by 57.4 meV, and its mass is 1.2. None of these numbers for the electrons counts as a value, since they rest on that soft vibration.", "Holes, at Γ: the conductivity mass is 0.032, and α uses ⟨√m⟩² = 3.6, over 3 bands. Summed over the polar modes, α is 12.56, and with a mean phonon of 12 meV the length √(ħ/2mω) is 9.2 Å. The polaron is bound by 243 meV, and its mass is 0.050. With the band's anisotropy, the coupling is taken to add to the polaron's mass as α = 2.23 would in a round band. The bands' mixing, which is left out, would make the polaron heavier. By direction and band, the masses run from about 0.73 to 120 or more, so one mass stands for them only roughly. The polaron's binding and mass are unsure, since so strongly coupled a carrier may well trap itself and hop, which a large polaron's model doesn't describe. None of these numbers for the holes counts as a value, since they rest on that soft vibration, and since in some directions their band turns back short of the energy at which its mass is fitted, which can make the conductivity mass several times too light.", "The lowest vibration at Γ, at 15 cm⁻¹, is too near zero to tell whether the crystal would distort."]}, "run_times": {"this_property": ["r²SCAN+rVV10 finite-difference Γ-point phonons with their ground state (46 atoms, 2×2×2 k-mesh): 6.9 min on 16 vCPUs (Intel Xeon).", "r²SCAN DFPT permittivity and Born charges with their ground state (46 atoms, 2×2×2 k-mesh, further k-points of its own for the field's response): 49 s on 16 vCPUs (AMD EPYC).", "r²SCAN+rVV10 single point with band energies (46 atoms, 2×2×2 k-mesh, bands at 49 k-points): 57 s on 16 vCPUs (Intel Xeon).", "Together these used 2.3 vCPU-hours."]}}